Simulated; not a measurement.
{"formula": "CsMnInCl4", "space_group": "P2_1/m", "property": "orbital make-up of the electronic states", "method": {"name": "r²SCAN+U+rVV10 (U = 1.7 eV on Mn), with Löwdin's projections of the states", "program": "our DFT code", "known_error": "In our tests on eleven compounds of Cr to Ni, VASP's U, which acts on other orbitals than our DFT code's, gave the d states 1 to 9 points more of the valence edge, in one made the lowest empty state another band's, and moved the d states' centre up by up to 0.4 eV and the anion's p down by up to 0.6 in the five where those were compared, while another choice of orbitals often changes a share by 10 to 60% of itself."}, "notes": ["Our DFT code projects the states on free atoms' orbitals, made orthogonal by Löwdin's method, and our own script averages over energy, so counts and shares are approximate.", "A shell's centre is the mean energy of the middle 80% of its filled states, over all its element's atoms, and its marks are the means around their 10% and 90% points. Its count includes its share of the bonds, so a formally empty shell has one too.", "Energies are from the valence-band top, and states are counted down to −12 eV, or −17 for Cs 5p, In 5s, In 5p and Cl 3p. A shell may have gaps between its marks, so its centre is a mean and needn't be a level. Weight in a distant band can pull a mark far out, and the centre too.", "The U lowers the filled states of the shell that it acts on and raises the empty ones, so these figures depend on its size.", "The shares of the highest filled and the lowest empty state are means over any states that are degenerate with them. Those within 0.3 eV can differ, since a flatter band nearby can outweigh that state.", "The rest of the states lies in shells that aren't named, such as most elements' outer s, or in no orbital, as between the atoms. Most metals' empty p shells aren't projected on, so their neighbours' counts and shares take in part of that weight.", "The empty d shell of Cs isn't projected on, so the other atoms' shares take in part of that weight.", "These states are calculated without spin–orbit coupling, which would split Cs 5p and In 5p.", "The remaining notes are on the crystal's structure and ground state.", "In our tests on five chlorides and bromides, the gap in r²SCAN with a U was up to 1.5 eV too narrow.", "r²SCAN+U+rVV10 can choose the wrong magnetic order, or give one to a crystal that really has none."], "structure": {"cell": {"a": 6.304, "b": 7.202, "c": 9.584, "beta": 101.15}, "sites": [["Cs", "2e", 0.2404, 0.25, 0.0909], ["Mn", "2e", 0.3995, 0.25, 0.7034], ["In", "2e", 0.847, 0.25, 0.4793], ["Cl", "2e", 0.3755, 0.25, 0.4524], ["Cl", "2e", 0.7447, 0.25, 0.8452], ["Cl", "4f", 0.2269, 0.5168, 0.773]], "relaxed_in": "r²SCAN+U+rVV10 (U = 1.7 eV on Mn)", "starting_structure": "a calculated one from the Alexandria database"}, "values": {"filled_shells": {"Cs 5p": {"electrons_per_atom": 6.0, "centre_eV": -7.27, "lower_mark_eV": -7.4, "upper_mark_eV": -7.0}, "Mn 3d": {"electrons_per_atom": 5.2, "centre_eV": -3.13, "lower_mark_eV": -4.4, "upper_mark_eV": -1.1}, "In 5s": {"electrons_per_atom": 1.9, "centre_eV": -2.08, "lower_mark_eV": -4.8, "upper_mark_eV": -0.1}, "In 5p": {"electrons_per_atom": 0.9, "centre_eV": null, "lower_mark_eV": null, "upper_mark_eV": -0.8}, "Cl 3p": {"electrons_per_atom": 5.6, "centre_eV": -2.62, "lower_mark_eV": -4.2, "upper_mark_eV": -1.2}}, "shares_within_0.3_eV_of_the_valence_band_top_percent": {"In 5s": 51, "Cl 3p": 40, "In 5p": 6, "Mn 3d": 2, "the rest": 1}, "shares_within_0.3_eV_of_the_conduction_band_bottom_percent": {"In 5p": 81, "Cl 3p": 10, "In 5s": 1, "Mn 3d": 1, "the rest": 7}, "shares_of_the_highest_filled_state_percent": {"In 5s": 49, "Cl 3p": 43, "In 5p": 6, "Mn 3d": 1, "the rest": 1}, "shares_of_the_lowest_empty_state_percent": {"In 5p": 82, "Cl 3p": 9, "the rest": 8}}, "ground_state": {"method": "r²SCAN+U+rVV10", "program": "our DFT code", "energy_above_hull_meV_per_atom": 65, "magnetic_order": "antiferromagnetic"}, "notes_on_the_results": {"notes": ["Part of In 5p lies far down, among the s bands, which pull its lower mark down to −15.0 eV, and can pull its centre too, which comes out at −4.80 eV, so neither is given as a value.", "The highest energy at which Cs 5p holds most of the states is −7.12 eV, and the next band begins 2.05 eV above that."]}, "run_times": {"this_property": ["Our DFT code, r²SCAN+U+rVV10 single point with density of states (14 atoms, 48 k-points, 432-point k-mesh for the density of states, spin-polarised): 3.9 min on 16 vCPUs (Intel Xeon)."]}}